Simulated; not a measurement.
{"formula": "BaSr3F8", "space_group": "Pm-3m", "property": "elastic stiffness", "method": {"name": "r²SCAN, from the stresses under strains of about 1% with the atoms relaxed, at 0 K", "program": "dft", "known_error": "In our tests of r²SCAN on semiconductors and insulators without moments, the bulk modulus was typically 6% from the measured one (167 crystals), and the shear modulus 4%, mostly too high (57)."}, "notes": ["The constants are the independent ones, in Voigt's notation.", "The first three moduli are a polycrystal's, as Hill's means of Reuss's and Voigt's bounds, and they give the sound speeds and the Debye temperature. The hydrostatic bulk modulus is a single crystal's, in the limit of zero pressure. The minimum conductivity is Cahill's estimate of what vibrations alone would carry in the same solid fully disordered, at high temperature, and isn't the crystal's.", "An elastically stable crystal can still have unstable vibrations.", "The remaining notes are on the crystal's structure and ground state.", "The gap of a halide in r²SCAN is typically 25 to 35% too narrow, by our tests."], "values": {"bulk_modulus_GPa": 70.4, "shear_modulus_GPa": 32.3, "young_modulus_GPa": 84.1, "poisson_ratio": 0.3, "elastically_stable": true, "elastic_constants_GPa": {"C11": 117, "C12": 46.9, "C44": 30.5}, "density_g_per_cm3": 4.48, "hydrostatic_bulk_modulus_GPa": 70.4, "bulk_modulus_bounds_GPa": [70.4, 70.4], "shear_modulus_bounds_GPa": [32.2, 32.4], "universal_anisotropy_index": 0.02, "bulk_over_shear_modulus": 2.18, "young_moduli_along_x_y_z_GPa": [90.6, 90.6, 90.6], "linear_compressibilities_along_x_y_z_per_TPa": [4.73, 4.73, 4.73], "longitudinal_sound_speed_km_per_s": 5.03, "transverse_sound_speed_km_per_s": 2.69, "mean_sound_speed_km_per_s": 3.0, "debye_temperature_K": 347, "minimum_lattice_thermal_conductivity_W_per_m_K": 0.87}, "structure": {"cell": {"a": 5.894}, "sites": [["Ba", "1a", 0, 0, 0], ["Sr", "3c", 0, 0.5, 0.5], ["F", "8g", 0.2574, 0.2574, 0.2574]], "relaxed_in": "r²SCAN", "starting_structure": "a calculated one from the Alexandria database"}, "ground_state": {"method": "r²SCAN", "program": "dft", "energy_above_hull_meV_per_atom": 14, "magnetic_order": "none"}, "run_times": {"this_property": ["r²SCAN relaxation in a fixed cell for the elastic constants, 2 runs (12 atoms, 5×5×5 k-mesh, 3 steps): 8 to 10 s each on 16 vCPUs (AMD EPYC)."]}}